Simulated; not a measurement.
{"material": "HfO2 with Sc on 12.5% of the cation sites and compensating vacancies on 3.12% of the O sites, as a (001) film at -2% biaxial strain", "series": ["HfO2 with 2n Sc on cation sites and n anion vacancies, in a cell of 32 formula units, as a (001) film at -2% strain: the number n changes", "Fluorite oxides with 4 Sc on cation sites and 2 anion vacancies, in a cell of 32 formula units, as a (001) film at -2% strain: the host changes", "HfO2 with 4 X on cation sites and 2 anion vacancies, in a cell of 32 formula units, as a (001) film at -2% strain: the element X changes", "HfO2 with 4 Sc on cation sites and 2 anion vacancies, in a cell of 32 formula units, as a (001) film: the strain changes"], "method": "Plane-wave PAW DFT in our DFT code, with static nuclei, in a neutral periodic cell of 32 formula units, Hf28Sc4O62. Structures were searched with the learned potential PET-MAD, which also proposed the steps, and relaxed on r²SCAN+rVV10's forces at the k-point (¼, ¼, ¼). Values in r²SCAN, PBEsol and LDA are each relaxed again in that functional, on its own lattice, and HSE06's are single points on the r²SCAN+rVV10 structures. Energies, gaps and charges are taken on four k-points that include Γ, after a search for lower electronic states, which also tries spin in the main method, and in the others if the gap is narrow. A gap is between the last filled and the first empty level there, a defect's included. The smooth cutoff is centred at 570 eV, or 510 eV in HSE06. The film is a bulk cell with no surfaces, whose plane is held at this strain from the same composition's stress-free polar phase (positive is tensile). It can stretch and shear out of that plane. The polar phase's long axis is a, its polar and spacer layers alternate along b, and its polar axis is c. Space groups are those of the pure oxides. The starting state was tested for a plateau by relaxing its atoms further, towards 0.001 eV/Å, and then its cell if they moved, and any fall of over 0.5 meV per formula unit was kept. The reversed states and any minimum on a route weren't tested so. The cations are in one fixed quasi-random arrangement. VASP 6.6.1 repeated the r²SCAN+rVV10 points at (¼, ¼, ¼) and 600 eV. Coordinations are Hoppe's effective ones, with their weighted bond lengths. The dopants' and vacancies' sites aren't searched again in the reversed state, so it can differ in energy. Uniform reversal is a climbing elastic band on which the rows of anions along c are held in step, as is the ions' net shift along a and b. The atoms are otherwise free. A barrier is its top over the starting state. That top wasn't tested for a second unstable direction, so a lower way may lie beside it. The polarisation is half the charge that a reversal moves along c, by Berry phases. Those phases, and the images' and the reversed state's energies, are at (¼, ¼, ¼). The steepest slope is the field along c at which the band's own path would run downhill throughout. Nothing is relaxed in a field, so it only estimates the intrinsic coercive field. Real films switch by nuclei and moving walls, at lower fields. The free path holds no atoms, and its barrier depends on the cell's size. It was searched with PET-MAD, on which its way between the saddles rests. The other methods have only the saddle that is highest in the main one.", "known_errors": ["The checks against measurements give mean differences, for r²SCAN+rVV10 unless another method is named. Our marks were set beforehand. A value's is in brackets, and changes between compositions or stresses have to be within 50% of their size, with 80% going the right way.", "The polarisation by the tetragonal route, against spontaneous ones inferred from Y-doped HfO2 films: 12% off on 3 values (mark 20%). This met our marks.", "That polarisation, against √3 times the remanent one of (111) HfO2 films with Ce, Y or Zr: 2.1 times as large on 5 values (mark 20%); the changes are 46% off; 2 of 2 go the right way. This missed our marks. A remanent value counts only the part of a film that is polar and switches.", "The steepest slope of a uniform reversal's energy against its polarisation, on the route where it's least, against the coercive fields along c of (111) HfO2 films with Ce, Y or Zr: 7.7 times as large on 5 values (mark 50%). This missed our marks. Films switch by nuclei and moving walls.", "Barriers have no measured values. Other dopants weren't checked, nor the effects of vacancies or strain.", "VASP's r²SCAN+rVV10 differs by 4% on 22 barriers (of 74 meV per formula unit on average).", "In undoped crystals, on 24 barriers (of 106 meV per formula unit on average), the differences from the RPA are 5% for r²SCAN+rVV10, 7% for r²SCAN, 5% for PBEsol, 9% for LDA and 12% for HSE06.", "The free path is searched twice, the second time harder, and the lower sound one is kept. ", "Our DFT code warns that the Berry phases' mesh is coarse, but 2×2×4 k-points changed 15 polarisations by 0.3% at most.", "Another quasi-random arrangement of the dopants changed 48 uniform barriers by 11% on average, and 37 meV per formula unit at most."], "doubts": ["Some of these results are doubtful; see the notes after them."], "starting_state": {"r²SCAN+rVV10": {"a_b_c_A": [5.1, 4.929, 5.122], "angles_deg": [89.3, 89.8, 90.0], "volume_per_cation_site_A3": 32.19, "by_element": {"Sc": {"coordination": 6.2, "bond_A": 2.109, "bader_charge_e": 2.11}, "Hf": {"coordination": 6.7, "bond_A": 2.109, "bader_charge_e": 2.72}, "O": {"coordination": 3.4, "bond_A": 2.109, "bader_charge_e": -1.36}}, "mean_anion_shifts_from_fluorite_A": {"tetragonal_along_a": 0.291, "polar_along_c": 0.248, "antipolar_along_c": 0.249}, "mean_stress_in_the_plane_GPa": -9.9}, "gap_eV": {"r²SCAN+rVV10": 4.26, "HSE06": 5.4}}, "uniform_reversal": {"by the tetragonal structure": {"motion": "The threefold oxygens go back through their fluorite sites, and the same layers end polar.", "barrier_meV_per_formula_unit": {"r²SCAN+rVV10": 54.7, "r²SCAN": 56.4, "PBEsol": 51.7, "LDA": 46.3, "HSE06": 50.0, "r²SCAN+rVV10 in VASP": 55.4}, "polarisation_uC_per_cm2": {"r²SCAN+rVV10": 46.7, "r²SCAN": 45.8, "PBEsol": 47.1, "LDA": 47.7}, "steepest_slope_as_a_field_there_and_back_MV_per_cm": {"r²SCAN+rVV10": [19.1, 10.6], "r²SCAN": [20.0, 11.4], "PBEsol": [18.6, 10.4], "LDA": [16.8, 10.3]}, "reversed_state's_energy_meV_per_formula_unit": {"r²SCAN+rVV10": 24.8, "r²SCAN": 24.4, "PBEsol": 24.1, "LDA": 24.4}, "r²SCAN+rVV10": {"tetragonal_minimum": "a distorted one, in which only 52% of the Hf and Zr that could have eight bonds keep them", "anions'_mean_travel_against_the_cations_A": 0.479, "effective_charge_of_an_anion_over_that_travel_e": -2.02, "images": {"charge_switched_uC_per_cm2": [0.0, 6.4, 14.0, 23.5, 32.7, 41.9, 48.8, 56.6, 64.9, 72.4, 81.3, 87.9, 93.3], "energy_meV_per_formula_unit": [0.0, 14.3, 42.1, 54.6, 46.5, 28.8, 18.0, 27.0, 41.5, 45.8, 40.4, 30.4, 24.8], "largest_force_left_eV_per_A": 0.04}}, "top": {"r²SCAN+rVV10": {"a_b_c_A": [5.1, 4.929, 5.114], "angles_deg": [89.8, 89.0, 90.0], "volume_per_cation_site_A3": 32.14, "by_element": {"Sc": {"coordination": 6.3, "bond_A": 2.129, "bader_charge_e": 2.12}, "Hf": {"coordination": 6.5, "bond_A": 2.11, "bader_charge_e": 2.72}, "O": {"coordination": 3.4, "bond_A": 2.112, "bader_charge_e": -1.37}}, "mean_anion_shifts_from_fluorite_A": {"tetragonal_along_a": 0.231, "polar_along_c": 0.116, "antipolar_along_c": 0.098}, "mean_stress_in_the_plane_GPa": -9.7}, "gap_eV": {"r²SCAN+rVV10": 4.66, "HSE06": 5.77}}}, "with the layers changing roles": {"motion": "The spacer layers turn polar as the polar ones turn into spacers. Halfway is the Pbcn structure, or the tetragonal one where the antipolar shift vanishes.", "barrier_meV_per_formula_unit": {"r²SCAN+rVV10": 67.2, "r²SCAN": 67.3, "PBEsol": 63.0, "LDA": 60.4, "HSE06": 63.3, "r²SCAN+rVV10 in VASP": 68.7}, "polarisation_uC_per_cm2": {"r²SCAN+rVV10": 49.0, "r²SCAN": 48.0, "PBEsol": 49.4, "LDA": 50.6}, "steepest_slope_as_a_field_there_and_back_MV_per_cm": {"r²SCAN+rVV10": [12.3, 12.0], "r²SCAN": [12.1, 11.9], "PBEsol": [11.4, 10.6], "LDA": [10.8, 9.8]}, "reversed_state's_energy_meV_per_formula_unit": {"r²SCAN+rVV10": 36.8, "r²SCAN": 36.3, "PBEsol": 37.1, "LDA": 39.4}, "antipolar_shift_near_halfway_A": {"r²SCAN+rVV10": 0.01, "r²SCAN": 0.01, "PBEsol": 0.01, "LDA": 0.01}, "r²SCAN+rVV10": {"anions'_mean_travel_against_the_cations_A": 0.504, "effective_charge_of_an_anion_over_that_travel_e": -2.02, "images": {"charge_switched_uC_per_cm2": [0.0, 8.8, 17.4, 25.5, 32.2, 37.7, 42.9, 50.7, 58.8, 68.2, 77.0, 89.3, 97.9], "energy_meV_per_formula_unit": [0.0, 13.8, 33.6, 42.8, 45.3, 45.0, 43.5, 42.7, 50.2, 61.8, 67.2, 53.4, 36.8], "largest_force_left_eV_per_A": 0.03}}, "top": {"r²SCAN+rVV10": {"a_b_c_A": [5.1, 4.929, 5.115], "angles_deg": [89.8, 89.6, 90.0], "volume_per_cation_site_A3": 32.15, "by_element": {"Sc": {"coordination": 6.3, "bond_A": 2.117, "bader_charge_e": 2.12}, "Hf": {"coordination": 6.5, "bond_A": 2.108, "bader_charge_e": 2.72}, "O": {"coordination": 3.4, "bond_A": 2.111, "bader_charge_e": -1.37}}, "mean_anion_shifts_from_fluorite_A": {"tetragonal_along_a": 0.247, "polar_along_c": -0.137, "antipolar_along_c": 0.12}, "mean_stress_in_the_plane_GPa": -10.2}, "gap_eV": {"r²SCAN+rVV10": 4.38, "HSE06": 5.49}}}, "across the cation planes": {"motion": "The threefold oxygens go on through a plane of cations, by the Pbcm structure. That moves charge the opposite way to the other two routes.", "barrier_meV_per_formula_unit": {"r²SCAN+rVV10": 152.8, "r²SCAN": 157.2, "PBEsol": 148.8, "LDA": 156.0, "HSE06": 168.6, "r²SCAN+rVV10 in VASP": 157.8}, "polarisation_uC_per_cm2": {"r²SCAN+rVV10": 71.4, "r²SCAN": 71.7, "PBEsol": 71.1, "LDA": 72.0}, "steepest_slope_as_a_field_there_and_back_MV_per_cm": {"r²SCAN+rVV10": [17.2, 17.4], "r²SCAN": [17.5, 17.5], "PBEsol": [17.1, 17.3], "LDA": [18.3, 18.7]}, "reversed_state's_energy_meV_per_formula_unit": {"r²SCAN+rVV10": 6.9, "r²SCAN": 7.1, "PBEsol": 6.5, "LDA": 6.4}, "r²SCAN+rVV10": {"anions'_mean_travel_against_the_cations_A": 0.747, "effective_charge_of_an_anion_over_that_travel_e": -1.98, "images": {"charge_switched_uC_per_cm2": [0.0, 8.6, 20.7, 35.4, 52.8, 71.7, 92.5, 110.0, 123.7, 134.7, 142.8], "energy_meV_per_formula_unit": [0.0, 14.6, 55.7, 98.9, 136.3, 152.5, 136.2, 100.9, 58.2, 20.4, 6.9], "largest_force_left_eV_per_A": 0.04}}, "top": {"r²SCAN+rVV10": {"a_b_c_A": [5.1, 4.929, 5.113], "angles_deg": [93.5, 90.1, 90.0], "volume_per_cation_site_A3": 32.08, "by_element": {"Sc": {"coordination": 5.4, "bond_A": 2.078, "bader_charge_e": 2.1}, "Hf": {"coordination": 6.0, "bond_A": 2.089, "bader_charge_e": 2.7}, "O": {"coordination": 3.1, "bond_A": 2.078, "bader_charge_e": -1.36}}, "mean_anion_shifts_from_fluorite_A": {"tetragonal_along_a": 0.339, "polar_along_c": 0.621, "antipolar_along_c": 0.621}, "mean_stress_in_the_plane_GPa": -8.7}, "gap_eV": {"r²SCAN+rVV10": 3.95, "HSE06": 5.09}}}}, "easiest_uniform_route": {"r²SCAN+rVV10": "by the tetragonal structure", "r²SCAN": "by the tetragonal structure", "PBEsol": "by the tetragonal structure", "LDA": "by the tetragonal structure", "HSE06": "by the tetragonal structure", "r²SCAN+rVV10 in VASP": "by the tetragonal structure"}, "lowest_free_path_found": {"search": "PET-MAD relaxed 14 paths, towards 3 reversed states. The one that was kept, by its r²SCAN+rVV10 top, began as the route across the cation planes, taken by single rows of oxygen. It has 6 high summits in PET-MAD, of which r²SCAN+rVV10 refined 2.", "barrier_meV_per_formula_unit": {"r²SCAN+rVV10": 26.1, "r²SCAN": 26.6, "PBEsol": 23.5, "LDA": 24.6, "HSE06": 26.3, "r²SCAN+rVV10 in VASP": 27.3}, "PET-MAD": {"deepest_well_on_the_way_under_both_polar_states_meV_per_formula_unit": 39}, "r²SCAN+rVV10": {"barrier_eV_per_cell": 0.84, "barrier_over_the_lowest_uniform_one": 0.48, "rows_of_oxygen_at_the_top": {"under a fifth of the way": 3, "on their way": 3, "over four fifths of the way": 2}}, "top": {"r²SCAN+rVV10": {"a_b_c_A": [5.1, 4.929, 5.16], "angles_deg": [85.9, 91.0, 90.0], "volume_per_cation_site_A3": 32.34, "by_element": {"Sc": {"coordination": 6.2, "bond_A": 2.112, "bader_charge_e": 2.11}, "Hf": {"coordination": 6.5, "bond_A": 2.11, "bader_charge_e": 2.71}, "O": {"coordination": 3.4, "bond_A": 2.11, "bader_charge_e": -1.36}}, "mean_anion_shifts_from_fluorite_A": {"tetragonal_along_a": 0.273, "polar_along_c": 0.575, "antipolar_along_c": 0.578}, "mean_stress_in_the_plane_GPa": -7.9}, "gap_eV": {"r²SCAN+rVV10": 4.52, "HSE06": 5.67}}}, "changes": {"from": "HfO2 with Sc on 12.5% of the cation sites and compensating vacancies on 3.12% of the O sites, as a (001) film at 0% biaxial strain", "the barrier to uniform reversal by the tetragonal structure, in meV per formula unit": {"r²SCAN+rVV10": -4.3, "r²SCAN": -3.4, "PBEsol": -5.1, "LDA": -7.8, "HSE06": -6.8, "methods_agree_on_the_sign": "yes"}, "the barrier to uniform reversal with the layers changing roles, in meV per formula unit": {"r²SCAN+rVV10": 7.0, "PBEsol": 6.2, "LDA": -0.6, "HSE06": 9.0, "methods_agree_on_the_sign": "too close to tell among these, but there is no value in r²SCAN", "note": "The other case's record lists a doubt on this."}, "the barrier to uniform reversal across the cation planes, in meV per formula unit": {"r²SCAN+rVV10": -5.3, "r²SCAN": -9.4, "PBEsol": -6.0, "LDA": -0.3, "HSE06": -11.4, "methods_agree_on_the_sign": "too close to tell"}, "the barrier on the lowest free path found, in meV per formula unit": {"r²SCAN+rVV10": -0.6, "r²SCAN": 8.0, "PBEsol": 6.7, "LDA": -0.9, "HSE06": 7.5, "methods_agree_on_the_sign": "too close to tell", "note": "The other case's record lists a doubt on this."}, "the polarisation that reverses by the tetragonal structure, in μC/cm²": {"r²SCAN+rVV10": 3.7, "r²SCAN": 4.0, "PBEsol": 3.5, "LDA": 2.5, "methods_agree_on_the_sign": "yes"}, "the polarisation that reverses across the cation planes, in μC/cm²": {"r²SCAN+rVV10": 1.0, "r²SCAN": 0.8, "PBEsol": 1.3, "LDA": 1.9, "methods_agree_on_the_sign": "yes"}}, "r²SCAN+rVV10_structure_at_the_top_by_the_tetragonal_structure": {"cell_A": [[10.201, 0.0, 0.0], [0.0, 9.858, 0.0], [0.184, 0.043, 10.226]], "fractional_positions": {"Sc": "0.9818 0.0036 0.0171; 0.2472 0.5034 0.2607; 0.5023 0.5089 0.5130; 0.5051 0.7439 0.7729", "Hf": "0.9953 0.0043 0.5009; 0.9953 0.2535 0.2543; 0.9893 0.2375 0.7586; 0.0164 0.5063 0.0044; 0.0105 0.4996 0.5050; 0.9963 0.7446 0.2461; 0.9896 0.7388 0.7494; 0.2348 0.0103 0.2541; 0.2441 0.0169 0.7640; 0.2550 0.2618 0.0200; 0.2503 0.2499 0.5060; 0.2521 0.5128 0.7556; 0.2679 0.7382 0.0228; 0.2513 0.7364 0.5008; 0.5005 0.0076 0.0085; 0.5145 0.0100 0.5030; 0.4882 0.2510 0.2609; 0.4884 0.2462 0.7555; 0.5087 0.4974 0.0126; 0.4962 0.7494 0.2687; 0.7417 0.0046 0.2524; 0.7360 0.0020 0.7579; 0.7620 0.2548 0.0159; 0.7576 0.2516 0.5082; 0.7395 0.5068 0.2644; 0.7356 0.5050 0.7546; 0.7628 0.7405 0.0007; 0.7584 0.7418 0.5024", "O": "0.1345 0.1306 0.1265; 0.1028 0.1341 0.3758; 0.1347 0.1192 0.6224; 0.0992 0.1001 0.8722; 0.1014 0.3803 0.1423; 0.1546 0.3867 0.3983; 0.0881 0.3745 0.6480; 0.1655 0.3954 0.8983; 0.1441 0.6250 0.1368; 0.1071 0.6412 0.3864; 0.1345 0.6181 0.6311; 0.1162 0.6587 0.8906; 0.1016 0.8786 0.1335; 0.1569 0.8955 0.4168; 0.1423 0.8610 0.6889; 0.3840 0.1217 0.1412; 0.3550 0.1112 0.3880; 0.3847 0.1013 0.6415; 0.3492 0.1277 0.8953; 0.3533 0.3739 0.1488; 0.4076 0.3573 0.4104; 0.3351 0.3590 0.6566; 0.4156 0.3611 0.9058; 0.4008 0.6291 0.1313; 0.3581 0.6164 0.3800; 0.3815 0.6466 0.6385; 0.3655 0.6118 0.8910; 0.3444 0.8656 0.1619; 0.4088 0.8550 0.4332; 0.3602 0.8760 0.8847; 0.6346 0.1329 0.1203; 0.6117 0.1388 0.3734; 0.6366 0.1391 0.6277; 0.5965 0.1230 0.8712; 0.5981 0.3903 0.1610; 0.6585 0.3952 0.4139; 0.5813 0.4010 0.6667; 0.6652 0.3874 0.9099; 0.6477 0.6462 0.1499; 0.6097 0.6395 0.3962; 0.6445 0.6487 0.6471; 0.6155 0.6296 0.8983; 0.5840 0.9000 0.1642; 0.6596 0.8921 0.4069; 0.5765 0.8993 0.6623; 0.6427 0.8800 0.9080; 0.8849 0.1234 0.1464; 0.8545 0.1112 0.3950; 0.8866 0.1110 0.6418; 0.8420 0.1144 0.8914; 0.8463 0.3703 0.1604; 0.9088 0.3575 0.4086; 0.8340 0.3526 0.6667; 0.9256 0.3481 0.9178; 0.8944 0.6210 0.1273; 0.8631 0.6149 0.3815; 0.8864 0.6099 0.6296; 0.8680 0.6065 0.8797; 0.8429 0.8715 0.1330; 0.9062 0.8660 0.3792; 0.8586 0.8665 0.6319; 0.9047 0.8625 0.8837"}}, "notes_on_the_results": {"doubts": ["On the route across the cation planes, in r²SCAN+rVV10, r²SCAN, PBEsol and LDA, an atom ends on another site than its own, as when it fills a vacancy. That hop is part of the route's energies and of the charge that it moves.", "In PET-MAD the free path passes through a structure 39 meV per formula unit below both polar states. The barrier that is given counts from the start, and the climb out of that structure is larger."]}, "run_times": ["tighter r²SCAN+rVV10 relaxations of the phases in our DFT code, 6 runs (94 atoms): 64 to 91 s each on 8 vCPUs (AMD EPYC 9755, Intel Xeon, Intel Xeon 6975P-C).", "one route's r²SCAN+rVV10 relaxations and elastic bands in our DFT code, with starts and steps from PET-MAD, 4 runs (94 atoms): 877 to 1,026 s each on 8 vCPUs (AMD EPYC 9755, Intel Xeon 6975P-C).", "a search for paths with PET-MAD, and its r²SCAN+rVV10 saddles in our DFT code, 2 runs (94 atoms): 2,202 to 2,346 s each on 16 vCPUs (AMD EPYC 9755, Intel Xeon Platinum 8488C).", "r²SCAN+rVV10 single points in our DFT code, with a search for lower electronic states and Bader charges (94 atoms): 2,785 s on 8 vCPUs (AMD EPYC 9755).", "the phases, bands and saddle relaxed again in r²SCAN, in our DFT code, with steps from PET-MAD (94 atoms): 2,060 s on 8 vCPUs (AMD EPYC 9755).", "tighter r²SCAN relaxations of the phases in our DFT code (94 atoms): 453 s on 8 vCPUs (AMD EPYC 9755).", "r²SCAN single points in our DFT code, with a search for lower electronic states (94 atoms): 994 s on 8 vCPUs (AMD EPYC 9755).", "the phases, bands and saddle relaxed again in PBEsol, in our DFT code, with steps from PET-MAD (94 atoms): 1,331 s on 8 vCPUs (AMD EPYC 9755).", "tighter PBEsol relaxations of the phases in our DFT code (94 atoms): 249 s on 8 vCPUs (AMD EPYC 9755).", "PBEsol single points in our DFT code, with a search for lower electronic states (94 atoms): 220 s on 8 vCPUs (AMD EPYC 9755).", "the phases, bands and saddle relaxed again in LDA, in our DFT code, with steps from PET-MAD (94 atoms): 2,232 s on 8 vCPUs (AMD EPYC 9755).", "tighter LDA relaxations of the phases in our DFT code (94 atoms): 248 s on 8 vCPUs (AMD EPYC 9755).", "LDA single points in our DFT code, with a search for lower electronic states (94 atoms): 208 s on 8 vCPUs (AMD EPYC 9755).", "HSE06 single points in our DFT code, with a search for lower electronic states (94 atoms): 81 s on one H100.", "r²SCAN+rVV10 single points in our DFT code, with a search for lower electronic states and Berry phases (94 atoms): 2,420 s on 8 vCPUs (AMD EPYC 9755).", "r²SCAN single points in our DFT code, with a search for lower electronic states and Berry phases (94 atoms): 2,311 s on 8 vCPUs (AMD EPYC 9755).", "PBEsol single points in our DFT code, with a search for lower electronic states and Berry phases (94 atoms): 827 s on 8 vCPUs (AMD EPYC 9755).", "LDA single points in our DFT code, with a search for lower electronic states and Berry phases (94 atoms): 765 s on 8 vCPUs (AMD EPYC 9755)."]}